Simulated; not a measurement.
{"formula": "PbO", "space_group": "Pbcm", "property": "core-level shift in X-ray photoemission", "of": {"line": "Pb 4f", "reference": "lead, in space group 225"}, "method": {"name": "r²SCAN without spin–orbit coupling, with a core electron taken out of one atom in a supercell of 32 atoms, and the valence electrons relaxed (ΔSCF). Our own script subtracts the reference crystal's result", "program": "VASP 6.6.1, with our DFT code and pydefect 0.10.1 for a charged supercell's images", "known_error": "In our tests on 16 lines of oxides with a gap, 11 shifts were 0.4 to 1.5 eV above the measured ones, by 1.1 on average, and the others, which were Ti's and those of the narrow-gap Bi₂O₂Se, were up to 0.8 below them."}, "notes": ["The hole leaves the supercell charged. The screening part includes a correction of +0.39 eV for its periodic images, with the electrons' permittivity of 5.8 to 6.7 that our DFT code gives in r²SCAN.", "Counted from the valence band's top, as the known error's measurements of such crystals are too, a shift tells as much of that top as of the atom's charge. Counted from the Fermi level, as most spectra are, the line would lie higher by up to that top's real distance from the conduction band. The top is r²SCAN's, whose error differs between kinds of state, so a small shift between two crystals with unlike tops may be the functional's.", "A positive shift is a higher binding energy than the reference's. The initial-state part is from the level's depth in the ground state, and the screening part is positive where the hole is screened less well than in the reference. Satellites, vibrations and surfaces are left out.", "The level's depth is from the crystal's own cell, and the screening part from two runs of the supercell with the same settings, with the hole and without. There the hole's atom is a species of its own, and the others may have softer PAW files.", "The reference was calculated at its measured structure.", "The remaining notes are on the crystal's structure and ground state.", "The gap in r²SCAN+rVV10 is typically 20 to 30% too narrow, by our tests.", "With spin–orbit coupling a gap in r²SCAN+rVV10 is usually too narrow, so it needn't be nearer the real one than the gap without."], "structure": {"cell": {"a": 5.93, "b": 5.508, "c": 4.706}, "sites": [["Pb", "4d", 0.2298, 0.0109, 0.25], ["O", "4d", 0.133, 0.407, 0.25]], "relaxed_in": "r²SCAN+rVV10", "starting_structure": "a measured one from the Crystallography Open Database"}, "values": {"binding_energy_from_the_valence_band_top_eV": 136.21, "binding_energy_shift_eV": -0.69, "initial_state_part_eV": -2.03, "screening_part_eV": 1.34, "counted_from": "the valence band's top", "reference_counted_from": "the Fermi level"}, "ground_state": {"method": "r²SCAN+rVV10", "program": "our DFT code", "energy_above_hull_meV_per_atom": 0, "magnetic_order": "none"}, "run_times": {"this_property": ["Our DFT code, r²SCAN DFPT permittivity and Born charges with their ground state (8 atoms, 120 k-points, 480-point k-mesh for the field's response in a reduced basis): 60 s on 16 vCPUs (AMD EPYC).", "pydefect, image-charge correction: 2 s on 4 vCPUs (Intel Xeon).", "Its runs, timed or not, include those on its reference."]}}